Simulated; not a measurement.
{"formula": "Ba3W2O9", "space_group": "R-3c", "property": "Seebeck coefficient against doping and temperature", "of": {"carriers": "electrons"}, "method": {"name": "Boltzmann equation at a constant relaxation time, on HSE06's bands with spin–orbit coupling, as our own script fitted them to its levels and r²SCAN's", "program": "The DFT code and BoltzTraP2 26.3.1"}, "notes": ["BoltzTraP2 interpolated the bands from 45 k-points that symmetry leaves distinct, and misses further points near the edges by about 2 meV.", "Each mass is that of one parabolic band with as many electrons and the same conductivity or Seebeck coefficient.", "The values without an axis are for grains of all orientations side by side.", "While one sign of carrier conducts, the coefficient depends on how the relaxation time changes with energy, and not on its length. The second set of values has scattering in proportion to the density of states, which in doped crystals missed measurements by more, nearly always falling short, and sometimes had the wrong sign.", "Doping only moves the Fermi level in the static crystal's bands, which is crude at 10²¹ per cm³. Phonon drag and polarons are left out, and whether the crystal can be so doped or so heated isn't calculated.", "The remaining notes are on the crystal's structure and ground state.", "In a wide-gap oxide of Ti, V, Nb, Ta, Mo or W, the gap in r²SCAN is typically 0 to 15% below the measured edge of absorption, by our tests."], "caution": "Some of these results are doubtful; see the notes after them.", "values": {"net_doping_per_cm3": [1e+18, 1e+19, 1e+20, 1e+21], "seebeck_coefficient_microvolt_per_K": {"300 K": [-725, -527, -328, -126], "600 K": [-769, -571, -372, -171], "900 K": [-796, -598, -399, -199]}, "seebeck_coefficient_with_scattering_by_density_of_states_microvolt_per_K": {"300 K": [-706, -507, -309, -110], "600 K": [-760, -562, -363, -164], "900 K": [-791, -592, -394, -194]}, "seebeck_coefficient_by_axis_microvolt_per_K": {"a": {"300 K": [-741, -543, -344, -147], "600 K": [-786, -588, -389, -189], "900 K": [-811, -612, -414, -213]}, "c": {"300 K": [-715, -517, -318, -113], "600 K": [-756, -558, -359, -156], "900 K": [-784, -585, -387, -186]}}, "conductivity_over_relaxation_time_1e18_per_ohm_m_s": {"300 K": [0.0063, 0.063, 0.62, 5.3], "600 K": [0.0039, 0.039, 0.38, 3.3], "900 K": [0.0027, 0.027, 0.26, 2.4]}, "conductivity_over_relaxation_time_by_axis_1e18_per_ohm_m_s": {"a": {"300 K": [0.0035, 0.035, 0.35, 3.2], "600 K": [0.0025, 0.025, 0.25, 2.3], "900 K": [0.0018, 0.018, 0.18, 1.7]}, "c": {"300 K": [0.012, 0.12, 1.2, 9.5], "600 K": [0.0066, 0.066, 0.65, 5.5], "900 K": [0.0043, 0.043, 0.43, 3.8]}}, "fermi_level_above_the_conduction_band_bottom_eV": {"300 K": [-0.17, -0.11, -0.05, 0.02], "600 K": [-0.39, -0.27, -0.15, -0.02], "900 K": [-0.62, -0.45, -0.27, -0.08]}, "conductivity_mass_in_electron_masses": {"300 K": [4.4, 4.4, 4.5, 5.3], "600 K": [7.3, 7.3, 7.4, 8.4], "900 K": [11, 11, 11, 12]}, "seebeck_mass_in_electron_masses": {"300 K": [6.0, 6.0, 5.9, 4.8], "600 K": [4.2, 4.2, 4.2, 3.7], "900 K": [3.5, 3.5, 3.4, 3.2]}, "highest_power_factor_over_relaxation_time_1e10_W_per_m_K2_s": {"300 K": 10, "600 K": 10, "900 K": 9.4}, "doping_at_that_power_factor_per_cm3": {"300 K": 5e+20, "600 K": 7e+20, "900 K": 1e+21}, "seebeck_coefficient_at_that_power_factor_microvolt_per_K": {"300 K": -194, "600 K": -198, "900 K": -199}, "gap_of_these_bands_eV": 4.98}, "structure": {"cell": {"a": 10.158, "c": 13.996}, "sites": [["Ba", "18e", 0.3291, 0, 0.25], ["W", "12c", 0, 0, 0.145], ["O", "18e", 0.8549, 0, 0.25], ["O", "36f", -0.0014, 0.1604, 0.0897]], "relaxed_in": "r²SCAN", "starting_structure": "a measured one from the Crystallography Open Database"}, "ground_state": {"method": "r²SCAN", "program": "dft", "energy_above_hull_meV_per_atom": 0, "magnetic_order": "none"}, "notes_on_the_results": {"notes": ["The bands are r²SCAN's, corrected by a fit to HSE06's own levels at 36 k-points. Near the edges the fit misses a point that is left out of it by about 3 meV, on average.", "The bands have a gap of 4.98 eV, against a gap of 3.88 eV in r²SCAN with spin–orbit coupling.", "Within 0.3 eV of their bottom, the conduction bands have minima at a point near k = (0.25, 0.25, 0) (one valley), at Γ (one valley, 0.14 eV higher) and at the zone-boundary point k = (0, 0, 1.5) (one valley, shared by 2 bands, 0.20 eV higher). Here k is in the reciprocal axes of the conventional cell. Valleys with a barrier of under 15 meV between them count as one.", "The highest power factor is sought among the dopings of 10¹⁷ to 10²¹ per cm³ that give the coefficient the carriers' own sign, and leave the Fermi level within 0.5 eV of the gap. At 900 K it is still rising at one of those limits."], "on_the_method": {"known_error": "In our only tests with gaps over 1 eV in r²SCAN, on three oxides and TiCoSb, whose gaps reach 2.2 eV, it fell short of all 14 measured coefficients, typically by a third."}}, "run_times": {"this_property": ["r²SCAN+SOC single point with band energies, 4 runs (28 atoms, 3×3×3 k-mesh): from 18 s (bands at 6 k-points) to 62 s (bands at 55 k-points) on 16 vCPUs (AMD EPYC), summing to 2.1 min.", "Gaussian-process model of a hybrid's correction to the bands, 3 runs: 1 to 2 s each on 4 vCPUs (AMD EPYC), summing to 5 s.", "HSE06+SOC single point with band energies, 5 runs (28 atoms, 3×3×3 k-mesh, bands at 6 k-points, light settings): 4.5 to 5.7 min each on 16 vCPUs (AMD EPYC), summing to 26 min.", "BoltzTraP2, band interpolation and Boltzmann transport (28 atoms, 28 bands, 45 irreducible k-points): 5 s on 4 vCPUs (AMD EPYC).", "BoltzTraP2, band interpolation and search for valleys (28 atoms, 28 bands, 45 irreducible k-points): 2 s on 4 vCPUs (AMD EPYC).", "Together these used 7.5 vCPU-hours."]}}